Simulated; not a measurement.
{"material": "amorphous SiO₂/largely crystalline HfO₂ with an oxide layer of 75% Ca and 25% La", "family": "dipole layers between amorphous silica and largely crystalline hafnia", "design": {"dopant": "La", "codopant": "Ca", "share": 75}, "added_cations_1e14_per_cm2": {"Ca": 5.44, "La": 1.81}, "method": "Learned potentials made this structure. NEP89 quenched the two films, and PET-MAD relaxed them, and then, with every mass set to 25 u, melted the middle of the stack at 5000 K, held it at 3200 K for 4.5 ps, cooled it to 1400 K in 9 ps and then to 100 K, and relaxed it. r²SCAN at 500 eV (PAW, Γ point, dipole correction) then relaxed it for up to 12 steps, towards 0.12 eV/Å. Atoms tagged 0 stayed where the potentials put them, and those tagged 2 moved as one body. The undoped stacks' and crystalline oxides' values were calculated beforehand in the DFT code, with the same PAW files. A threshold shift is the vacuum step of a blank, which is the same stack with a layer of HfO₂, less this stack's.", "check_against_measurements": "This method missed its check: for six elements, differences between mean shifts were 0.32 V off, where 0.25 was allowed and predicting no change gives 0.44. That supports a large change's direction, and not its size. The other quantities are unchecked. No measured shift was compared for Ca.", "limits": "There is no silicon channel, gate metal or fixed charge, and the layer was put at the interface by hand. The potentials have no explicit long-range electrostatics. PET-MAD's energies favour large dipoles more than r²SCAN's do, so it probably exaggerates differences between layers. The slab's free faces can set its gap. The melt's height is fixed by an assumed volume for each oxide, which the added thickness mostly repeats.", "note": "This is one small glass. Its step scatters from glass to glass by 0.6 to 1.2 V, depending on the layer, so only the mean of many is a prediction. A state's shares are as the DFT code divides it among the atoms, and another division would give other shares.", "zero_of_the_shifts": "The blank only adds HfO₂ to HfO₂, which should shift nothing, yet its vacuum step lies 0.26 ± 0.05 V from that of the stack with no layer, for an unknown cause. So the zero of these shifts is unsure by about that much, and those from the blank were mostly more negative than the measured ones.", "threshold_shift_of_all_cells_V": {"mean": -0.811, "standard_error": 0.077, "cells": 128, "mean_from_the_stack_with_no_layer": -0.547}, "r2SCAN": {"vacuum_step_hafnia_less_silica_eV": -0.596, "slab_gap_eV": 4.133, "highest_filled_state_shares": {"O": 0.94, "Si": 0.0, "Hf": 0.03, "La": 0.01, "Ca": 0.01}, "lowest_empty_state_shares": {"O": 0.62, "Si": 0.17, "Hf": 0.04, "La": 0.04, "Ca": 0.14}, "threshold_shift_V": -0.866, "largest_force_left_eV_per_angstrom": 0.052, "dopants": {"Ca": {"effective_coordination_number": 4.49, "oxygen_bond_angstrom": 2.318, "share_of_its_oxygens_on_Si": 0.59, "share_of_its_oxygens_on_Hf": 0.45}, "La": {"effective_coordination_number": 5.64, "oxygen_bond_angstrom": 2.448, "share_of_its_oxygens_on_Si": 0.18, "share_of_its_oxygens_on_Hf": 0.73}}, "Si_O_Si_bridges": 42, "oxygens_on_one_Si": 12, "O_O_bonds": 0}, "structure_from_the_learned_potentials": {"cell_angstrom": [10.5, 10.5, 29.0], "elements": "O Si O O O O O O O O O O O Si Si Si O O Si Si O O O O Si Si O Si Si O Si O Si O O O O Si O Si Si O O O Si O O O O O Si O O O O O O O Si O Si O Si O O Si Si Si Si O O O Hf O O Hf Hf O O O O O O O O O O O O Hf O O O Hf O Hf O O O O O O Hf O Hf O O Hf Hf Hf O O Hf O O O Hf Hf O O O O Hf O Hf Hf O Hf O Hf O Hf O O Hf Hf O O O Hf O O O Hf La O Ca Ca Ca O Ca O La O O O Ca O O Ca O", "tags": "01100111000100001100110111110001100100111000001010010110000111100011001111121122222111212221111211212221112211212222112211212122112221122211121211111111111111111", "positions_angstrom": [[9.02, 7.674, 6.123], [9.409, 10.374, 12.778], [3.784, 7.97, 10.398], [6.569, 7.898, 8.733], [5.704, 0.952, 7.775], [2.246, 9.406, 13.01], [9.894, 8.716, 12.744], [2.711, 1.878, 9.567], [7.184, 9.766, 6.185], [5.627, 4.313, 5.557], [6.888, 3.154, 7.442], [1.382, 3.45, 11.314], [9.786, 10.264, 6.083], [10.114, 6.482, 6.461], [3.222, 9.884, 6.403], [6.782, 3.162, 5.814], [10.277, 0.889, 13.688], [3.663, 0.724, 19.846], [4.653, 4.762, 6.823], [9.652, 3.538, 6.098], [5.608, 5.6, 10.32], [0.899, 7.984, 10.617], [3.261, 10.345, 7.955], [5.906, 2.855, 9.791], [6.902, 3.58, 13.684], [2.328, 7.301, 9.991], [2.076, 10.117, 10.404], [10.037, 8.766, 11.079], [9.175, 4.836, 8.72], [6.327, 1.685, 5.323], [5.993, 0.391, 6.251], [6.481, 9.472, 10.439], [2.784, 10.372, 11.901], [0.166, 2.249, 5.956], [3.303, 5.57, 6.398], [0.156, 5.434, 12.464], [5.41, 5.811, 7.789], [2.508, 6.942, 6.815], [4.399, 10.215, 11.659], [5.525, 4.033, 10.854], [7.672, 8.83, 9.469], [2.224, 7.022, 8.408], [3.272, 8.268, 6.323], [9.987, 6.098, 8.053], [8.67, 9.215, 6.614], [1.891, 0.118, 5.782], [8.741, 8.057, 10.423], [4.352, 3.371, 7.659], [7.895, 10.466, 13.274], [10.084, 5.055, 5.651], [0.534, 0.724, 6.485], [10.023, 4.592, 10.064], [1.067, 7.062, 6.104], [2.648, 1.49, 12.207], [6.516, 3.889, 12.118], [8.748, 9.251, 8.235], [8.274, 3.358, 5.242], [9.363, 3.619, 7.681], [5.638, 2.512, 8.248], [3.984, 3.649, 11.248], [5.098, 8.819, 11.178], [6.295, 4.824, 14.585], [0.748, 4.958, 11.078], [4.597, 10.316, 5.683], [0.81, 0.624, 8.115], [6.348, 6.304, 8.989], [2.749, 2.616, 11.018], [2.235, 5.235, 15.495], [2.168, 0.381, 9.005], [7.698, 5.417, 8.984], [5.5, 7.976, 12.474], [2.076, 5.834, 10.658], [0.421, 7.41, 18.098], [9.506, 8.853, 17.889], [7.288, 9.14, 19.915], [2.026, 0.748, 23.325], [2.07, 9.956, 19.527], [7.322, 6.131, 19.571], [3.775, 7.147, 23.757], [3.775, 9.954, 23.698], [7.274, 9.956, 23.706], [7.277, 1.897, 23.756], [3.776, 4.705, 23.703], [5.776, 1.104, 18.609], [7.226, 3.629, 20.101], [3.582, 6.035, 19.178], [9.016, 4.751, 21.749], [5.374, 3.612, 18.106], [9.024, 7.472, 21.942], [9.025, 0.75, 23.328], [5.524, 9.999, 21.744], [5.126, 8.786, 18.027], [2.502, 6.074, 14.148], [5.321, 9.914, 19.638], [0.351, 8.642, 20.037], [2.026, 5.999, 23.33], [2.003, 0.926, 17.942], [1.753, 6.287, 16.718], [9.014, 10.0, 21.744], [0.298, 3.537, 20.145], [7.273, 4.707, 23.711], [5.524, 4.751, 21.749], [5.527, 0.75, 23.329], [5.58, 6.183, 17.64], [5.492, 5.171, 19.435], [3.704, 8.77, 20.197], [3.775, 1.895, 23.756], [0.276, 3.336, 22.23], [0.246, 2.167, 18.491], [2.083, 4.767, 19.671], [2.023, 4.747, 21.747], [8.67, 1.024, 18.522], [3.777, 8.585, 22.227], [2.026, 2.22, 21.938], [5.526, 7.472, 21.944], [2.023, 9.996, 21.742], [3.903, 7.342, 17.313], [9.039, 5.099, 19.584], [0.273, 9.954, 23.695], [0.276, 7.147, 23.756], [10.3, 2.006, 16.507], [9.307, 6.177, 17.556], [0.276, 8.584, 22.226], [0.444, 6.046, 19.567], [7.276, 3.34, 22.233], [9.21, 9.909, 19.601], [7.277, 7.148, 23.758], [3.776, 3.336, 22.229], [1.986, 3.418, 18.18], [7.254, 2.45, 18.49], [0.277, 1.896, 23.755], [9.024, 6.001, 23.333], [5.528, 2.222, 21.944], [7.287, 9.53, 15.899], [5.337, 3.498, 15.985], [5.527, 6.0, 23.334], [9.026, 2.224, 21.942], [0.274, 4.705, 23.701], [3.773, 4.82, 15.903], [3.729, 2.159, 18.458], [3.78, 3.561, 20.103], [2.026, 7.47, 21.94], [2.159, 8.531, 17.989], [7.275, 8.589, 22.23], [7.29, 7.819, 17.44], [4.587, 7.848, 15.544], [4.71, 6.355, 13.922], [1.2, 7.419, 13.163], [5.86, 9.525, 14.181], [6.021, 2.347, 14.325], [0.076, 3.214, 13.277], [9.113, 3.601, 18.291], [8.366, 0.951, 15.474], [1.193, 4.0, 15.212], [7.287, 2.909, 16.556], [8.482, 3.383, 13.995], [9.352, 4.239, 16.162], [9.768, 10.4, 11.114], [0.339, 0.666, 19.836], [1.866, 1.663, 15.73], [4.015, 2.052, 16.402]]}, "structure_after_r2SCAN": {"cell_angstrom": [10.5, 10.5, 29.0], "elements": "O Si O O O O O O O O O O O Si Si Si O O Si Si O O O O Si Si O Si Si O Si O Si O O O O Si O Si Si O O O Si O O O O O Si O O O O O O O Si O Si O Si O O Si Si Si Si O O O Hf O O Hf Hf O O O O O O O O O O O O Hf O O O Hf O Hf O O O O O O Hf O Hf O O Hf Hf Hf O O Hf O O O Hf Hf O O O O Hf O Hf Hf O Hf O Hf O Hf O O Hf Hf O O O Hf O O O Hf La O Ca Ca Ca O Ca O La O O O Ca O O Ca O", "tags": "01100111000100001100110111110001100100111000001010010110000111100011001111121122222111212221111211212221112211212222112211212122112221122211121211111111111111111", "positions_angstrom": [[9.02, 7.674, 6.123], [9.355, 10.227, 12.652], [3.812, 7.945, 10.374], [6.569, 7.898, 8.733], [5.704, 0.952, 7.775], [2.291, 9.373, 12.999], [9.905, 8.586, 12.672], [2.765, 1.853, 9.558], [7.184, 9.766, 6.185], [5.627, 4.313, 5.557], [6.888, 3.154, 7.442], [1.401, 3.407, 11.24], [9.786, 10.264, 6.083], [10.114, 6.482, 6.461], [3.222, 9.884, 6.403], [6.782, 3.162, 5.814], [10.262, 0.754, 13.49], [3.861, 0.412, 19.774], [4.653, 4.762, 6.823], [9.652, 3.538, 6.098], [5.603, 5.58, 10.306], [0.936, 7.912, 10.59], [3.261, 10.345, 7.955], [5.917, 2.843, 9.788], [7.007, 3.505, 13.631], [2.371, 7.252, 9.989], [2.033, 10.114, 10.401], [10.023, 8.59, 11.018], [9.175, 4.836, 8.72], [6.327, 1.685, 5.323], [5.993, 0.391, 6.251], [6.543, 9.429, 10.473], [2.794, 10.343, 11.877], [0.166, 2.249, 5.956], [3.303, 5.57, 6.398], [0.214, 5.398, 12.452], [5.41, 5.811, 7.789], [2.508, 6.942, 6.815], [4.397, 10.196, 11.579], [5.544, 4.021, 10.851], [7.703, 8.785, 9.479], [2.224, 7.022, 8.408], [3.272, 8.268, 6.323], [9.987, 6.098, 8.053], [8.67, 9.215, 6.614], [1.891, 0.118, 5.782], [8.747, 7.866, 10.338], [4.352, 3.371, 7.659], [7.875, 10.285, 13.231], [10.084, 5.055, 5.651], [0.534, 0.724, 6.485], [10.032, 4.588, 10.056], [1.067, 7.062, 6.104], [2.657, 1.464, 12.198], [6.554, 3.924, 12.1], [8.748, 9.251, 8.235], [8.274, 3.358, 5.242], [9.363, 3.619, 7.681], [5.638, 2.512, 8.248], [4.013, 3.618, 11.269], [5.123, 8.797, 11.176], [6.477, 4.725, 14.609], [0.779, 4.929, 11.057], [4.597, 10.316, 5.683], [0.81, 0.624, 8.115], [6.348, 6.304, 8.989], [2.783, 2.588, 11.01], [2.333, 5.049, 15.35], [2.168, 0.381, 9.005], [7.698, 5.417, 8.984], [5.489, 7.924, 12.457], [2.125, 5.77, 10.614], [0.592, 7.129, 18.023], [9.698, 8.577, 17.775], [7.482, 8.832, 19.797], [2.221, 0.42, 23.219], [2.262, 9.667, 19.44], [7.485, 5.83, 19.464], [3.97, 6.819, 23.651], [3.97, 9.626, 23.592], [7.468, 9.628, 23.599], [7.472, 1.569, 23.65], [3.97, 4.376, 23.597], [5.969, 0.83, 18.563], [7.426, 3.334, 20.008], [3.741, 5.729, 19.09], [9.21, 4.423, 21.643], [5.573, 3.337, 18.034], [9.219, 7.144, 21.836], [9.219, 0.422, 23.222], [5.719, 9.671, 21.638], [5.329, 8.518, 17.916], [2.598, 5.928, 14.027], [5.521, 9.615, 19.545], [0.526, 8.326, 19.931], [2.22, 5.671, 23.224], [2.206, 0.652, 17.874], [1.901, 6.052, 16.613], [9.209, 9.672, 21.638], [0.502, 3.208, 20.035], [7.468, 4.379, 23.605], [5.719, 4.423, 21.642], [5.721, 0.421, 23.223], [5.712, 5.878, 17.523], [5.652, 4.883, 19.357], [3.907, 8.454, 20.082], [3.97, 1.567, 23.649], [0.471, 3.007, 22.124], [0.424, 1.861, 18.405], [2.255, 4.448, 19.561], [2.218, 4.418, 21.641], [8.855, 0.744, 18.438], [3.972, 8.257, 22.121], [2.221, 1.892, 21.832], [5.72, 7.144, 21.838], [2.218, 9.667, 21.636], [4.066, 7.108, 17.261], [9.208, 4.801, 19.5], [0.468, 9.626, 23.589], [0.471, 6.819, 23.649], [10.489, 1.745, 16.404], [9.472, 5.903, 17.477], [0.471, 8.256, 22.12], [0.625, 5.723, 19.462], [7.47, 3.012, 22.126], [9.393, 9.612, 19.493], [7.472, 6.82, 23.652], [3.971, 3.008, 22.123], [2.172, 3.131, 18.029], [7.44, 2.175, 18.389], [0.472, 1.568, 23.648], [9.219, 5.673, 23.227], [5.722, 1.894, 21.838], [7.453, 9.265, 15.854], [5.489, 3.321, 15.928], [5.721, 5.672, 23.227], [9.22, 1.896, 21.835], [0.469, 4.377, 23.595], [3.838, 4.494, 15.69], [3.945, 1.847, 18.395], [3.96, 3.251, 19.996], [2.22, 7.141, 21.834], [2.334, 8.252, 17.912], [7.47, 8.261, 22.124], [7.483, 7.5, 17.354], [4.679, 7.593, 15.465], [4.818, 6.146, 13.81], [1.272, 7.376, 13.197], [5.896, 9.295, 14.278], [6.083, 2.281, 14.205], [0.142, 3.044, 13.175], [9.296, 3.318, 18.199], [8.54, 0.685, 15.416], [1.251, 3.851, 15.074], [7.459, 2.621, 16.45], [8.582, 3.256, 13.876], [9.493, 3.992, 16.081], [9.646, 10.205, 10.982], [0.523, 0.354, 19.737], [2.1, 1.659, 15.704], [4.263, 1.782, 16.346]]}, "run_times": ["melt and quench of 2 cells with the learned potential PET-MAD, 64 runs (161 atoms): 1,942 to 5,912 s each on 4 vCPUs (AMD EPYC, Intel Xeon).", "r²SCAN relaxation, 128 runs (161 atoms): 113 to 760 s each on 16 vCPUs (AMD EPYC, Intel Xeon).", "HSE06 single point, 4 runs (161 atoms): 579 to 783 s each on 16 vCPUs (AMD EPYC, Intel Xeon)."]}